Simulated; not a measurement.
{"formula": "RbLaW2O8", "space_group": "C2/m", "property": "point defect", "of": {"defect": "Zr on La's site"}, "method": {"name": "HSE06 supercell at one k-point, with the atoms held where r²SCAN left them after a search in PBEsol, and corrected for its size", "program": "VASP 6.6.1, with our DFT code for the band gap and the permittivities, and pydefect 0.10.1 for the correction"}, "notes": ["Charges from +1 to −3 were calculated, in a supercell of 96 atoms whose images lie 10.9 Å apart. There, at one mean-value k-point, away from Γ, VASP relaxed 21 defect structures with PBEsol, and then, with r²SCAN, the best at each charge that the defect held. A relaxation stops, often at its first step in the second functional, once it is predicted to gain under 4 meV more in the first or 8 meV in the second, and that gain is counted. One that runs out of steps may have up to 50 meV left. The size correction (after Kumagai and Oba) uses a static permittivity of 12.3 to 14.2 by axis.", "Where Zr has a partly filled d or f shell, its levels are less sure, since its structures and spins come from semilocal functionals, and a hybrid too can misplace such a shell.", "Each charge's spin was chosen at a k-point that splits degenerate levels, and in PBEsol unless another came close there, so a higher one may be the true one. Only the nearest neighbours are listed, so longer bonds may be left out.", "The remaining notes are on the crystal's structure and ground state.", "In a wide-gap oxide of Ti, V, Nb, Ta, Mo or W, the gap in r²SCAN is typically 0 to 15% below the measured edge of absorption, by our tests."], "caution": "Some of these results are doubtful; see the notes after them.", "values": {"host_band_gap_eV": 5.2, "stable_charges": [1, -1, -3], "further_charges_may_be_stable": true, "transition_levels": [{"charges": "+1/-1", "above_valence_band_eV": 4.41, "below_conduction_band_eV": 0.79}, {"charges": "-1/-3", "above_valence_band_eV": 4.5, "below_conduction_band_eV": 0.7}]}, "structure": {"cell": {"a": 10.39, "b": 10.941, "c": 7.682, "beta": 126.03}, "sites": [["Rb", "4i", 0.1853, 0, 0.5322], ["La", "4g", 0, 0.1973, 0], ["W", "4h", 0, 0.3369, 0.5], ["W", "4i", 0.3024, 0, 0.0672], ["O", "4i", 0.0836, 0, 0.9084], ["O", "4i", 0.4859, 0, 0.6547], ["O", "8j", 0.0438, 0.2389, 0.3571], ["O", "8j", 0.1667, 0.3745, 0.0519], ["O", "8j", 0.2154, 0.3743, 0.7307]], "relaxed_in": "r²SCAN", "starting_structure": "a measured one from the Crystallography Open Database"}, "ground_state": {"method": "r²SCAN", "program": "our DFT code", "energy_above_hull_meV_per_atom": 0, "magnetic_order": "none"}, "notes_on_the_results": {"notes": ["VASP then ran HSE06 on five of the defect's structures and on the perfect cell, with the atoms held. Those are the states that were stable in r²SCAN or might become so, with any other spin that lay lowest in PBEsol but that neither of the two could hold, and the hybrid hasn't tested any other charge. The valence-band top is the perfect cell's highest level, moved by r²SCAN's step from its k-point to the true top, and the gap of 5.2 eV is HSE06's by our DFT code. These values leave out spin–orbit coupling, which narrows the ground state's gap by 0.08 eV.", "As the Fermi level rises through the gap, the defect's charge goes from +1 to −1, then −3. (+1/−1) lies 4.41 eV above the valence-band top and 0.79 eV below the conduction-band bottom. It takes more than one electron at once (negative U), and there the charge 0 lies 0.11 eV higher. (−1/−3) lies 4.50 eV above the valence-band top and 0.70 eV below the conduction-band bottom. It takes more than one electron at once, but there the charge −2 lies 0.06 eV higher, so near that a negative U isn't shown.", "Counting from the valence-band top, the study from r²SCAN's energies, in the same gap, has (+1/0) at 4.34 eV; (0/−1) at 4.45 eV; (−1/−3) at 4.60 eV. Not all of that study's levels are settled.", "At a charge of +1, it has 8 O at 2.21 to 2.44 Å, where La had 8 O at 2.47 to 2.57 Å. At a charge of −1, it has 8 O at 2.12 to 2.45 Å, where La had 8 O at 2.47 to 2.57 Å. At a charge of −3, it has 6 O at 1.96 to 2.37 Å, where La had 8 O at 2.47 to 2.57 Å (of which 2 O are now 2.96 to 3.21 Å away), and lies 0.5 Å off the site.", "At a charge of −2, HSE06 leaves a force of 0.9 eV/Å, net of any in the perfect cell, on an atom of a localised state that misses being stable by 0.06 eV, so that state might gain up to some tenths of an eV by relaxing.", "In the study in r²SCAN, the last electron at a charge of −3 is bound hardly more deeply, if at all, than one that traps itself in the perfect crystal, which gains 0.73 eV with its self-interaction avoided. So it may belong or pass to the host, and that charge may not be stable. In such a compound of W, HSE06's gap may be too wide as well as too narrow, and the levels' depths err with it.", "Another form of this crystal is 2 meV per atom lower, so this one may be unstable to a distortion that this supercell can't hold."], "on_the_method": {"known_error": "Twenty donors' levels were 0.13 eV from measured ones on average, but the eight deeper than 0.1 eV were 0.3 off and the worst 1.2."}}, "run_times": {"this_property": ["Our DFT code, r²SCAN single point (24 atoms, 3×3×3 k-mesh): 12 s on 4 vCPUs (Intel Xeon 6975P-C).", "Our DFT code, HSE06 single point with band energies (24 atoms, 16 k-points, bands at 4 k-points): 57 s on 16 vCPUs (AMD EPYC).", "Our DFT code, r²SCAN single point with band energies (24 atoms, 60 k-points, bands at 4 k-points): 9 s on 16 vCPUs (Intel Xeon).", "Our DFT code, r²SCAN DFPT Γ-point phonons, permittivity and Born charges with their ground state (24 atoms, 3×3×3 k-mesh, further k-points of its own for the field's response): 6 s on one H100 GPU.", "pydefect, finite-size charge corrections, 26 runs: 2 to 4 s each on 4 vCPUs, summing to 63 s.", "Its runs, timed or not, include those on the perfect crystal, and the semilocal search for the defect's structures."]}}